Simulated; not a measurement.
{"film": "amorphous InGaZnO₄ of low density (5.53 g/cm³)", "defect": "one H in an oxygen vacancy", "method": "Plane-wave PAW DFT in VASP 6.6.1, with the potentials In_d, Ga_d_GW, Zn, O and H, at 450 eV, in a periodic amorphous cell of about 72 metal atoms, made self-consistent at the one k-point (¼, ¼, ¼). Each run begins with a rough one in PBEsol, which in a charged cell gives a BRMIX warning, as it starts from neutral atoms. Every run is a single point at a structure that r²SCAN relaxed in our DFT code, in a cell that a learned potential had quenched. A defect's structure is a minimum from a search about one site. It needn't be the lowest there, nor its charge the stable one. The cell has one defect for about 100 O, and a uniform background cancels any charge. Its O are matched to the perfect film's by the least movement, which also names any vacant site, and a distance from the defect is from the nearest of that site and its H. r²SCAN and LAK are meta-GGAs, and HSE06 is a screened hybrid. A shift is a core electron's binding energy, as XPS sees it, less its element's mean in the perfect cell. An initial-state shift has no hole, and is that of the depth of r²SCAN's 1s level, for the metals too. A shift with the hole comes from the cost in total energy of taking an electron from one atom's O 1s, In 3d, Ga 2p or Zn 2p shell and out of the cell, while the valence electrons relax, without spin, and the atoms and the other core electrons are held. That cost less the 1s level's depth is set against its mean over eight O, or two atoms of that metal, drawn at random from the perfect cell, and the difference is added to the initial-state shift. A defect's cell is aligned with the perfect one on the levels of the half of the atoms that lie furthest from the defect. The atoms described are any hydroxyl's O, the nearest metal to any H on metal and, where electrons are trapped, the nearby metal or pair of metals whose spheres gain most s electrons in r²SCAN. Beside an H, those must also match the metals that hold the electrons in our DFT code. If that leaves no O or no metal, the most changed one is added, which is that within 4 Å whose 1s level the defect moves most, up or down. In, Ga and Zn count as bonded to O within 2.65, 2.35 and 2.5 Å, and to H within 2.45, 2.2 and 2.25, and H to O within 1.3.", "film's_making": "The film is modelled by 8 cubic, periodic and stoichiometric cells of 168 atoms, with no surface and no hydrogen of their own. A learned potential cooled each from a melt, at 10 K/ps from 1,900 to 700 K, in a swollen box that it then released, which left it less dense, with wider voids. r²SCAN relaxed the cells to zero pressure, though a cube keeps a shear stress of about 1 GPa, and aged them: it put a vacancy (neutral, and +2) or a proton at each O, or a hydride beside each metal atom, relaxed, undid that and relaxed again, and kept any form that was over 0.04 eV lower with no O–O or metal–metal bond. A wider search can still find lower ones. A sputtered or ALD film isn't made so, and its structure may differ.", "known_errors": "An initial-state shift can have the wrong sign beside a defect: in our first 450 or so defects, r²SCAN's hole added 0.4 to 1.0 eV at a hydroxyl, and took 0.3 to 1.0 eV from a metal with trapped electrons, 0.2 ± 0.1 from a hydride's metal and 0.1 ± 0.2 from an O beside a vacancy. Beside a charged defect that was alone, with no free carriers, the shifts would be roughly 0.2 eV higher for each positive charge and lower for each negative one, which can be 100% of them, and that isn't added. The few drawn atoms leave the zero of the shifts with a hole unsure by about 0.04 eV, or 8% of a shift of 0.5 eV. In five defects' cells, a cutoff of 600 eV or four k-points moved r²SCAN's shifts by at most 0.01 eV, or 2% of their mean size. Between gases, such shifts were within about 5% of those of PySCF with all electrons, though each metal had only two or three gases. No larger cell was tried, and no second code has repeated a film.", "lab_check": "Against hydroxyls' measured O 1s shifts in eight crystalline hydroxides and oxyhydroxides, r²SCAN's were 14% (0.16 eV) off on average, mostly too small, which passes our bar of 25%. LAK's and HSE06's were 12% off. In amorphous InGaZnO₄, ZnGa₂O₄ and ZnAl₂O₄, seven separations of O 1s from a metal's line, less the same in that metal's own oxide, were 92% (0.23 eV) off in r²SCAN, which misses that bar, though the sources themselves scatter by 0.1 to 0.3 eV. The shifts of metal–metal bonds in GaSe and InSe had the right sign and were 33% too small, but are too few for a test. No shift at a vacancy or a hydride was checked.", "series": "XPS shifts: single H atoms in oxygen vacancies in amorphous InGaZnO₄ of low density (5.53 g/cm³)", "cell": {"name": "cell 5, site 99", "atoms_with_no_defect": "In24 Ga24 Zn24 O96", "side_Å": 13.09, "film's_density_g/cm³": 5.53}, "charge": "−1", "hydrogen_is": "H on metal", "metals_about_the_vacant_site_in_the_perfect_film": "In2Ga", "atoms_within_4_Å_of_the_defect_or_described_below,_by_their_numbers_in_this_cell,_xyz_in_Å": "the vacant site: -0.63 -0.24 0.22; H 167: 0.00 0.00 0.00; Ga 27: 0.57 1.28 0.74; In 20: 0.06 0.74 -2.37; O 145: -3.14 0.41 0.01; In 12: -2.85 -1.51 0.84; O 93: -0.95 2.21 1.37; O 166: 0.04 -2.86 0.64; O 74: 1.86 0.90 2.00; O 161: 2.56 -1.36 0.18; Ga 29: -2.65 1.45 1.47; O 134: 1.35 2.59 -0.30; O 147: -2.50 -0.08 2.52; Zn 61: 2.04 -1.03 2.02; O 116: -2.34 -2.47 -1.05; O 124: 1.96 -0.19 -2.67; Ga 28: 3.16 -0.49 -1.32; O 85: -0.72 -0.92 -3.28; Zn 55: -0.14 3.15 -1.51; Zn 58: 1.73 -3.04 -0.36; Ga 45: -0.37 -3.05 2.37; O 159: -2.22 -2.83 2.35; O 92: 0.89 -2.14 3.32", "about_this_form": ["Its H is bonded as at charge +1, and metals nearby trap the two further electrons. Except in Ga-rich films with no In, such forms nearly always lie over their site's form at +1 in HSE06, even with the Fermi level at the conduction edge."], "atoms": [{"line": "O 1s of atom 145", "is": "the most changed O within 4 Å", "neighbours_(and_how_many_O_each_metal_has)": "Ga at 1.85 Å (4 O), Ga at 1.88 Å (4 O), In at 2.11 Å (5 O)", "from_the_defect_Å": 2.6, "in_the_perfect_film": "Ga at 1.83 Å (4 O), Ga at 1.84 Å (4 O), In at 2.11 Å (6 O)", "moved_from_there_Å": 0.34, "initial-state_shift_in_r²SCAN_eV": 0.13, "of_which_the_change_from_the_perfect_film_eV": 0.47, "shift_with_the_hole_eV": {"r²SCAN": 0.23, "LAK": 0.24, "HSE06": 0.25}}, {"line": "Ga 2p of atom 27", "is": "the nearest metal to an H on metal", "neighbours": "O at 1.84, 1.85 and 1.89 Å; H at 1.58 Å; nearest metal Zn at 3.01 Å", "from_the_defect_Å": 1.58, "in_the_perfect_film": "O at 1.84, 1.84, 1.86 and 1.87 Å; nearest metal Zn at 3.03 Å", "moved_from_there_Å": 0.26, "initial-state_shift_in_r²SCAN_eV": -0.04, "of_which_the_change_from_the_perfect_film_eV": 0.26, "shift_with_the_hole_eV": {"r²SCAN": -0.3, "LAK": -0.31, "HSE06": -0.36}}, {"line": "In 3d of atom 20", "is": "a metal with a share of the trapped electrons", "neighbours": "O at 2.06 and 2.14 Å; nearest metal Zn at 2.56 Å", "from_the_defect_Å": 2.48, "in_the_perfect_film": "O at 2.05, 2.12, 2.15, 2.19 and 2.29 Å; nearest metal Ga at 2.96 Å", "moved_from_there_Å": 2.12, "s_electrons_gained_in_r²SCAN": 0.29, "initial-state_shift_in_r²SCAN_eV": 0.28, "of_which_the_change_from_the_perfect_film_eV": 0.58, "shift_with_the_hole_eV": {"r²SCAN": -0.27, "LAK": -0.25, "HSE06": -0.28}}], "other_atoms_within_4_Å": {"columns": "the atom (and its neighbours), its distance from the defect in Å, its initial-state shift in r²SCAN, and the change in that from the perfect film, in eV", "rows": ["In 12 (5 O, was 6 O) 2.64 0.27 0.37", "O 93 (InGa2) 2.72 0.42 0.07", "O 166 (InGaZn) 2.74 -0.72 -0.07", "O 74 (GaZn2) 2.87 -0.12 0.00", "O 161 (GaZn2, was InGaZn2) 2.90 -0.64 -0.33", "Ga 29 (4 O) 2.91 0.05 0.19", "O 134 (GaZn2) 2.94 -0.39 -0.28", "O 147 (InGa2) 2.97 0.16 0.41", "Zn 61 (4 O) 3.04 -0.06 -0.08", "O 116 (In4) 3.09 -0.18 0.04", "O 124 (In2Ga) 3.32 -0.10 0.42", "Ga 28 (4 O) 3.45 -0.34 0.01", "O 85 (In3Zn, was In3) 3.49 -0.45 0.32", "Zn 55 (4 O) 3.50 0.35 0.23", "Zn 58 (4 O, was 6 O) 3.52 -1.05 -0.33", "Ga 45 (4 O) 3.55 -0.13 0.06", "O 159 (In2Ga) 3.71 0.07 0.12", "O 92 (In2GaZn) 3.94 0.47 0.05"]}, "initial-state_shifts_in_r²SCAN_of_the_cell's_95_O": {"mean_change_from_the_perfect_film_of_the_12_within_4_Å_eV": 0.1, "greatest_eV": {"here": 1.05, "at_the_same_sites_in_the_perfect_film": 0.98}, "number_over_+0.8_eV": {"here": 5, "at_the_same_sites_in_the_perfect_film": 4}}, "rough_addition_to_the_shifts_beside_the_defect_if_it_were_alone,_with_no_background_or_free_carriers,_as_a_point_charge_in_the_film's_calculated_static_permittivity_eV": -0.23, "mean_seconds_for_one_hole_on_16_vCPUs,_with_the_last_two_starting_from_r²SCAN's_orbitals": {"the start in PBEsol": 244, "r²SCAN": 481, "LAK": 573, "HSE06": 2767}, "run_times": ["r²SCAN ground state, with core levels and field gradients, in VASP, 2 runs (168 atoms): 653 to 678 s each on 16 vCPUs (AMD EPYC, Intel Xeon).", "single points with a core hole in r²SCAN, then LAK, then HSE06, in VASP, 3 runs (168 atoms): 3,614 to 4,585 s each on 16 vCPUs (AMD EPYC, Intel Xeon).", "LAK ground state, with core levels and field gradients, in VASP (168 atoms): 603 s on 16 vCPUs (AMD EPYC).", "HSE06 ground state, with core levels and field gradients, in VASP (168 atoms): 3,157 s on 16 vCPUs (Intel Xeon)."]}